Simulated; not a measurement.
{"formula": "FeGe(OH)6", "space_group": "P-1", "property": "relaxed structure and ground state", "method": {"name": "rev-vdW-DF2", "program": "VASP 6.6.1", "in_general": "The crystal is relaxed with density functional theory in VASP, a plane-wave PAW code, using rev-vdW-DF2, a nonlocal van der Waals functional, with spin. DFT starts from a learned potential's guess (PET-MAD or PET-OMat) where that lies near the starting structure, and from the starting structure too where the guess goes far. A few collinear magnetic orders are tried wherever a moment survives, and the relaxation keeps the starting symmetry unless such an order lowers it. All this is at 0 K, for perfectly ordered crystals, without zero-point energy, spin–orbit coupling or a Hubbard U. VASP gives the energies, forces and stresses, and our own optimiser moves the atoms and the cell, with the stress corrected for the finite cutoff.", "caveats": ["This functional's exchange is a GGA's, which makes a magnetic insulator's gap far too narrow, or closes it. In our test rev-vdW-DF2 gave NiCl₂ 1.0 eV, where HSE06 gave 4.2.", "The real crystal is in P4₂/n, with its H disordered. This is an ordered model of it."]}, "notes": ["This functional's exchange is a GGA's, which makes a magnetic insulator's gap far too narrow, or closes it. In our test rev-vdW-DF2 gave NiCl₂ 1.0 eV, where HSE06 gave 4.2."], "caution": "Some of these results are doubtful; see the notes after them.", "structure": {"cell": {"a": 7.448, "b": 7.537, "c": 7.556, "alpha": 90.15, "beta": 90.28, "gamma": 90.22}, "sites": [["Fe", "1a", 0, 0, 0], ["Fe", "1e", 0.5, 0.5, 0], ["Fe", "1f", 0.5, 0, 0.5], ["Fe", "1g", 0, 0.5, 0.5], ["Ge", "1b", 0, 0, 0.5], ["Ge", "1c", 0, 0.5, 0], ["Ge", "1d", 0.5, 0, 0], ["Ge", "1h", 0.5, 0.5, 0.5], ["O", "2i", 0.0594, 0.4257, 0.7659], ["O", "2i", 0.0746, 0.0751, 0.7321], ["O", "2i", 0.085, 0.7363, 0.9379], ["O", "2i", 0.0879, 0.7649, 0.5533], ["O", "2i", 0.2343, 0.0668, 0.4176], ["O", "2i", 0.2374, 0.4341, 0.0772], ["O", "2i", 0.263, 0.0822, 0.0615], ["O", "2i", 0.2651, 0.421, 0.4283], ["O", "2i", 0.4118, 0.5549, 0.7344], ["O", "2i", 0.4166, 0.9412, 0.7636], ["O", "2i", 0.4281, 0.7674, 0.0735], ["O", "2i", 0.4364, 0.735, 0.429], ["H", "2i", 0.0669, 0.2919, 0.7582], ["H", "2i", 0.0955, 0.7395, 0.8066], ["H", "2i", 0.202, 0.0343, 0.7418], ["H", "2i", 0.2137, 0.7608, 0.5083], ["H", "2i", 0.2394, 0.0598, 0.2851], ["H", "2i", 0.2411, 0.4384, 0.2107], ["H", "2i", 0.2594, 0.2162, 0.0581], ["H", "2i", 0.2606, 0.2882, 0.4361], ["H", "2i", 0.2865, 0.5086, 0.7369], ["H", "2i", 0.2989, 0.7574, 0.0358], ["H", "2i", 0.404, 0.8097, 0.7598], ["H", "2i", 0.4325, 0.739, 0.2968]], "relaxed_in": "rev-vdW-DF2", "starting_structure": "one from the Crystallography Open Database (Ross et al., American Mineralogist, 1988), to which we added H by geometry", "before_relaxation": {"space_group": "P1", "cell": {"a": 7.488, "b": 7.594, "c": 7.594, "alpha": 90, "beta": 90, "gamma": 90}, "sites": [["Fe", "1a", 0, 0, 0], ["Fe", "1a", 0, 0.5, 0.5], ["Fe", "1a", 0.5, 0, 0.5], ["Fe", "1a", 0.5, 0.5, 0], ["Ge", "1a", 0, 0, 0.5], ["Ge", "1a", 0, 0.5, 0], ["Ge", "1a", 0.5, 0, 0], ["Ge", "1a", 0.5, 0.5, 0.5], ["O", "1a", 0.065, 0.073, 0.268], ["O", "1a", 0.065, 0.427, 0.232], ["O", "1a", 0.083, 0.733, 0.057], ["O", "1a", 0.083, 0.767, 0.443], ["O", "1a", 0.233, 0.063, 0.579], ["O", "1a", 0.233, 0.437, 0.921], ["O", "1a", 0.267, 0.079, 0.937], ["O", "1a", 0.267, 0.421, 0.563], ["O", "1a", 0.417, 0.557, 0.267], ["O", "1a", 0.417, 0.943, 0.233], ["O", "1a", 0.435, 0.732, 0.573], ["O", "1a", 0.435, 0.768, 0.927], ["O", "1a", 0.565, 0.232, 0.073], ["O", "1a", 0.565, 0.268, 0.427], ["O", "1a", 0.583, 0.057, 0.767], ["O", "1a", 0.583, 0.443, 0.733], ["O", "1a", 0.733, 0.579, 0.437], ["O", "1a", 0.733, 0.921, 0.063], ["O", "1a", 0.767, 0.563, 0.079], ["O", "1a", 0.767, 0.937, 0.421], ["O", "1a", 0.917, 0.233, 0.557], ["O", "1a", 0.917, 0.267, 0.943], ["O", "1a", 0.935, 0.573, 0.768], ["O", "1a", 0.935, 0.927, 0.732], ["H", "1a", 0.0227, 0.1965, 0.2717], ["H", "1a", 0.098, 0.7688, 0.3135], ["H", "1a", 0.1963, 0.4359, 0.2196], ["H", "1a", 0.2124, 0.7271, 0.0308], ["H", "1a", 0.216, 0.0491, 0.7075], ["H", "1a", 0.2178, 0.462, 0.7939], ["H", "1a", 0.2824, 0.2997, 0.5176], ["H", "1a", 0.2879, 0.2068, 0.9522], ["H", "1a", 0.2896, 0.9767, 0.2244], ["H", "1a", 0.303, 0.7289, 0.5668], ["H", "1a", 0.4159, 0.6869, 0.2785], ["H", "1a", 0.4747, 0.7769, 0.803], ["H", "1a", 0.5237, 0.2194, 0.1962], ["H", "1a", 0.5886, 0.3134, 0.7201], ["H", "1a", 0.6963, 0.2832, 0.4233], ["H", "1a", 0.7091, 0.021, 0.7825], ["H", "1a", 0.7216, 0.7069, 0.4594], ["H", "1a", 0.726, 0.7974, 0.0222], ["H", "1a", 0.7762, 0.9521, 0.2918], ["H", "1a", 0.7836, 0.5463, 0.2072], ["H", "1a", 0.7914, 0.2798, 0.9815], ["H", "1a", 0.8034, 0.5682, 0.7798], ["H", "1a", 0.9015, 0.2142, 0.6851], ["H", "1a", 0.9726, 0.8023, 0.7243]]}}, "values": {"volume_Å3_per_atom": 7.57, "density_g_per_cm3": 3.61, "formation_energy_eV_per_atom": -1.181, "band_gap_eV": 0.25, "least_direct_gap_eV": 0.28, "magnetic_order": "ferrimagnetic", "net_spin_moment_μB_per_formula_unit": 2.0, "largest_atomic_spin_moment_μB": 3.4}, "notes_on_the_results": {"notes": ["Relaxed FeGe(OH)₆: space group P-1, 56 atoms in the primitive cell, 7.57 Å³ per atom, 3.61 g/cm³", "The crystal began in space group P1 with 56 atoms in the primitive cell, and ended within 0.03 Å of this higher symmetry.", "Neighbours: Fe1, Fe2, Fe3 and Fe4 have 6 O at 2.10 to 2.18 Å [FeO₆ octahedron, angles 84 to 96°]. Ge1, Ge2, Ge3 and Ge4 have 6 O at 1.91 to 1.95 Å [GeO₆ octahedron]. O1, O2, O3, O4, O5, O6, O7, O8, O9, O10, O11 and O12 have 1 H at 1.00 to 1.01 Å, 1 Ge at 1.91 to 1.95 Å and 1 Fe at 2.10 to 2.18 Å (Ge–O–Fe 133 to 138°). H1, H5, H6, H7, H8 and H12 have 1 O at 1.00 to 1.01 Å, and face 1 O at 1.65 to 1.71 Å (O–H···O 171 to 176°). H2, H3, H4, H9, H10 and H11 have 1 O at 1.00 Å, and face 1 O at 1.76 to 1.93 Å (O–H···O 171 to 176°). The shortest Fe–Ge distance is 3.72 Å.", "This relaxation began from a learned potential's guess, far from the starting structure, from which the calculation couldn't be completed.", "Formation energy: −1.181 eV per atom, from ferromagnetic bcc Fe (space group Im-3m), Ge (space group Fd-3m), O₂ molecules and H₂ molecules.", "Magnetism: undecided, since a doubled cell would be over our limit of 80 atoms, and so no order that alternates from cell to cell was tried. The results here are for the lowest order that was found without doubling the cell, which is ferrimagnetic, with a net moment of 2.00 μB per formula unit (μ₀M = 0.220 T). Spins are opposed in all of the Fe1–Fe2 pairs at 5.29 Å and in none of the Fe3–Fe4 pairs at 5.29 Å. The moments within atomic spheres, whose radii are about 0.4 of each atom's shortest bond and so grow with it, are Fe4 3.40, Fe1 −3.36, Fe2 3.37, Fe3 3.38 μB.", "This is the lowest state found from nine collinear starts. On the structure relaxed from parallel spins, rougher runs with fewer k-points give the states these energies in meV per Fe, by the share of pairs that are opposed: parallel, 0; this order (none of Fe3–Fe4 at 5.28 Å, all of Fe1–Fe2 at 5.28 Å and none of Fe2–Fe4 at 5.29 Å), +3.1; none of Fe3–Fe4 at 5.28 Å, all of Fe1–Fe2 at 5.28 Å and all of Fe2–Fe4 at 5.29 Å, +3.2; all of Fe3–Fe4 at 5.28 Å, none of Fe1–Fe2 at 5.28 Å and all of Fe2–Fe4 at 5.29 Å, +4.6. With each relaxed and with the full k-points, this state lies 32 meV per Fe below parallel spins. The list leaves out further states, from +4.8 up.", "Band gap (rev-vdW-DF2): 0.25 eV, from the top of the valence bands at the zone-boundary point k = (−0.5, 0.5, 0.5) in the minority spin to the bottom of the conduction bands at the zone-boundary point k = (0, 0.5, −0.5) in the other. The least direct gap within one spin is 0.28 eV, at a point near k = (−0.37, 0.03, 0.03). Here k is in the reciprocal axes of the conventional cell."]}, "run_times": {"this_calculation": ["The learned potential PET-OMat, first guess at the structure, which DFT may not use (56 atoms): 25 s on 4 vCPUs (AMD EPYC).", "VASP, rev-vdW-DF2 single point, 12 runs (56 atoms): from 3.3 min (3×3×3 k-mesh, light settings) to 1.9 h (3×3×3 k-mesh, spin-polarised, light settings) on 32 vCPUs, summing to 12 h.", "The learned potential PET-OMat, finite-difference Hessian to precondition DFT's relaxation, 6 runs (56 atoms): 28 to 74 s each on 4 vCPUs, summing to 5.3 min.", "VASP, rev-vdW-DF2 relaxation, 5 runs (56 atoms): from 34 min (24 k-points, 9 steps) to 8.6 h (24 k-points, spin-polarised, 10 steps) on 32 vCPUs, summing to 27 h.", "VASP, rev-vdW-DF2 relaxation, unfinished (56 atoms, 16 k-points, spin-polarised): 10 h on 32 vCPUs (AMD EPYC).", "VASP, rev-vdW-DF2 single point with band energies (56 atoms, 48 k-points, bands at 295 k-points, spin-polarised): 7.3 h on 32 vCPUs (AMD EPYC).", "Together these used 1805 vCPU-hours."]}}